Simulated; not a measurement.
{"formula": "Al4CO4", "space_group": "Cmc2_1", "property": "point defect", "of": {"defect": "N on C's site"}, "method": {"name": "DD-RSH-CAM supercell at one k-point, with the atoms held where r²SCAN left them after a search in PBEsol, and corrected for its size", "program": "VASP 6.6.1, with our DFT code for the band gap and the permittivities, and pydefect 0.10.1 for the correction", "known_error": "Seventeen donors' levels were 0.19 eV from measured ones on average, but the six deeper than 0.1 eV were 0.4 off and the worst 1.7."}, "notes": ["Charges from +1 to −1 were calculated, in a supercell of 72 atoms whose images lie 10.3 Å apart. There, at one mean-value k-point, away from Γ, VASP relaxed nine defect structures with PBEsol, and then, with r²SCAN, the best at each charge that the defect held. A relaxation stops, often at its first step in the second functional, once it is predicted to gain under 4 meV more in the first or 8 meV in the second, and that gain is counted. One that runs out of steps may have up to 50 meV left. The size correction (after Kumagai and Oba) uses a static permittivity of 5.7 to 6.3 by axis.", "VASP then ran DD-RSH-CAM on four of the defect's structures and on the perfect cell, with the atoms held. Those are the states that were stable in r²SCAN or might become so, and the hybrid hasn't tested any other charge. The valence-band top is the perfect cell's highest level, moved by r²SCAN's step from its k-point to the true top, and the gap of 6.7 eV is DD-RSH-CAM's by our DFT code. DD-RSH-CAM's share of exact exchange falls from 100% at short range to 32% at long range, which is the inverse of the crystal's electronic permittivity, and is half way between at 0.4 Å.", "Only the nearest neighbours are listed, so longer bonds may be left out.", "In our tests on nine oxides of Zn, Cd or main-group metals, DD-RSH-CAM's gap was always wider than the measured one, by 0.7 eV on average. So this gap may be too wide, and levels may lie nearer one edge or both than is given.", "The remaining notes are on the crystal's structure and ground state.", "The gap in r²SCAN is typically 20 to 30% too narrow, by our tests."], "caution": "Some of these results are doubtful; see the notes after them.", "structure": {"cell": {"a": 5.738, "b": 8.539, "c": 9.095}, "sites": [["Al", "4a", 0, 0.0619, 0], ["Al", "4a", 0, 0.3986, 0.0804], ["Al", "8b", 0.2288, 0.3359, 0.7904], ["C", "4a", 0, 0.1952, 0.1747], ["O", "4a", 0, 0.1952, 0.8448], ["O", "4a", 0, 0.4418, 0.7008], ["O", "8b", 0.2449, 0.0652, 0.4661]], "relaxed_in": "r²SCAN", "starting_structure": "a measured one from the Crystallography Open Database"}, "values": {"host_band_gap_eV": 6.71, "stable_charges": [1, 0, -1], "further_charges_may_be_stable": true, "transition_levels": [{"charges": "+1/0", "above_valence_band_eV": 5.89, "below_conduction_band_eV": 0.83}, {"charges": "0/-1", "above_valence_band_eV": 6.55, "below_conduction_band_eV": 0.17}]}, "ground_state": {"method": "r²SCAN", "program": "our DFT code", "energy_above_hull_meV_per_atom": 0, "magnetic_order": "none"}, "notes_on_the_results": {"notes": ["As the Fermi level rises through the gap, the defect's charge goes from +1 to 0, then −1. (+1/0) lies 5.89 eV above the valence-band top and 0.83 eV below the conduction-band bottom. (0/−1) lies 6.55 eV above the valence-band top and 0.17 eV below the conduction-band bottom.", "Counting from the valence-band top, the study from r²SCAN's energies, in HSE06's gap of 5.2 eV, has (+1/0) at 4.27 eV. That puts (+1/0) 0.91 eV below HSE06's conduction-band bottom. That study's energy at a charge of 0 isn't plain r²SCAN's, whose self-interaction tends to spread a carrier. The trapped electron's energy is taken from its orbital, as calculated in the same structure without that carrier. Not all of that study's levels are settled.", "At a charge of +1, it has 4 Al at 1.89 to 1.97 Å, where C had 4 Al at 1.90 to 1.96 Å. At a charge of 0, with one unpaired electron and 49% of the atoms' spin on one N and two Al, it has 4 Al at 1.91 Å, where C had 4 Al at 1.90 to 1.96 Å. At a charge of −1, it has 4 Al at 1.85 to 1.95 Å, where C had 4 Al at 1.90 to 1.96 Å, and lies 0.3 Å off the site.", "With self-interaction taken out, the study in r²SCAN traps an electron 0.91 eV from the conduction-band bottom, at a charge of 0. Methods can differ by half an eV or more on such a carrier, even on one structure.", "No starting structure put a second electron into the first one's distortion, so a state with two may lie lower than any here, which would deepen its level or add one."]}, "run_times": {"this_property": ["Our DFT code, r²SCAN DFPT permittivity and Born charges with their ground state (18 atoms, 48 k-points, further k-points of its own for the field's response): 12 s on 16 vCPUs (AMD EPYC).", "Our DFT code, RPA@r²SCAN dielectric matrix at one q-point with its ground state (18 atoms, 3 k-points, 929 empty bands, 150 eV screening cutoff): 20 s on 16 vCPUs (AMD EPYC).", "Our DFT code, DD-RSH-CAM single point (18 atoms, 32 k-points): 37 s on 16 vCPUs (AMD EPYC).", "Our DFT code, DD-RSH-CAM's screened stand-in single point with band energies (18 atoms, 32 k-points, bands at 2 k-points): 44 s on 16 vCPUs (AMD EPYC).", "Our DFT code, r²SCAN single point (18 atoms, 48 k-points): 21 s on 4 vCPUs (Intel Xeon).", "Our DFT code, HSE06 single point with band energies (18 atoms, 32 k-points, bands at 2 k-points): 55 s on 16 vCPUs (Intel Xeon).", "Our DFT code, r²SCAN single point with band energies (18 atoms, 108 k-points, bands at 4 k-points): 9 s on 4 vCPUs (AMD EPYC).", "Our DFT code, r²SCAN DFPT Γ-point phonons, permittivity and Born charges with their ground state (18 atoms, 48 k-points, further k-points of its own for the field's response): 18 s on 16 vCPUs (AMD EPYC).", "pydefect, finite-size charge corrections, 15 runs: 2 to 4 s each on 4 vCPUs (AMD EPYC), summing to 43 s.", "Its runs, timed or not, include those on the perfect crystal, and the semilocal search for the defect's structures."]}}